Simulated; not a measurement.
{"material": "amorphous Be₀.₆Y₀.₄O₁.₂ on GaN", "family": "amorphous insulators on GaN and silicon carbide", "design": {"channel": "GaN", "host": "Be", "guest": "Y", "share": 0.4, "nitrogen": 0}, "what": "one cell of amorphous Be₀.₆Y₀.₄O₁.₂", "formula": "Be33Y22O66", "method": "Quenched from the melt with the learned potential PET-MAD, which also gave the vibrations, and relaxed with its cell in r²SCAN (our DFT code). The gap with vibrations is from one snapshot, so its difference from the gap at rest is noisy. A gap is at Γ. It passes over one filled level for every 20 anions, and up to as many empty ones that are spread over fewer than ten atoms. The optical permittivity is from r²SCAN in VASP.", "check_against_measurements": {"summary": "Barriers for holes were compared with 18 photoemission values from three groups, mostly of simple oxides on GaN. A change of insulator within one group's values was 0.63 eV off, against 1.03 eV for predicting no change, but among the metal oxides alone it was hardly better than predicting no change. Barriers for electrons failed the same check (1.6 eV off, no better than no change), and oxynitrides, the interface's own dipole and the other properties are unchecked.", "properties": {"barrier for holes": {"bar": "missed, with an error in a change of 0.63 eV, where 0.5 was allowed and predicting no change gives 1.03", "least_change_taken_as_resolved": "0.65 eV"}}, "failed": {"barrier for electrons": "an error in a change of 1.63 eV, against a bar of 0.50 and 1.60 for predicting no change"}}, "known_limit": "Against 12 measured cases on GaN and SiC, ten of this method's conduction edges were within about 0.8 eV, as often high as low. MgO's was about 3 eV too low, and that of an oxide of Al and Ti 1.5 eV too high. So a change in the barrier for electrons between insulators was no better than predicting none.", "caveats": ["By our own rule, a cell is partly crystallised if its cations' strongest Bragg peak is over half a perfect crystal's. Glassy ones have 0.15 to 0.4 of it, and some lie between.", "The hybrid's gaps of these glasses can miss those of real films by about 2 eV either way. Silica's is 9.9 eV against a measured 8.9 (Afanas'ev and Stesmans, 2000), and MgO's barriers on GaN are 2.3 eV for holes and 0.1 for electrons, against a measured 1.2 and 2.8 (Supardan and colleagues, 2019)."], "quench_ps": 13.8, "partly_crystallised": false, "density_g_cm3": 4.01, "optical_permittivity_zz": 3.317, "gap_ev": {"r2scan": 4.644, "hse06": 5.7, "dielectric_dependent_pbe0": 6.921, "dielectric_dependent_pbe0_with_vibrations": 6.793}, "cations": {"Be": {"anions_around": 3.545, "median_bond_angstrom": 1.605}, "Y": {"anions_around": 6.864, "median_bond_angstrom": 2.326}}, "largest_force_left_ev_angstrom": 0.038, "structure_from_learned_potential": {"lattice_angstrom": [[11.137, 0.0, 0.0], [0.0, 11.137, 0.0], [0.0, 0.0, 11.137]], "sites_fractional": [["O", 0.6843, 0.6812, 0.5407], ["Y", 0.94, 0.5534, 0.1493], ["O", 0.7345, 0.8142, 0.3624], ["Y", 0.9157, 0.318, 0.4264], ["Y", 0.4777, 0.6096, 0.289], ["Be", 0.8761, 0.9157, 0.1397], ["Be", 0.5046, 0.3425, 0.7627], ["O", 0.8798, 0.6739, 0.6549], ["O", 0.2974, 0.8358, 0.7746], ["O", 0.571, 0.3278, 0.6363], ["Be", 0.4457, 0.5514, 0.888], ["Be", 0.6496, 0.3946, 0.1159], ["Y", 0.7316, 0.058, 0.6039], ["Y", 0.2962, 0.7283, 0.5867], ["O", 0.1719, 0.1177, 0.046], ["O", 0.6003, 0.8987, 0.5812], ["Be", 0.2849, 0.4738, 0.7544], ["O", 0.3161, 0.4977, 0.8905], ["Be", 0.7335, 0.7347, 0.2306], ["Y", 0.5523, 0.3066, 0.4108], ["O", 0.8337, 0.9841, 0.2536], ["Be", 0.8461, 0.315, 0.1481], ["Be", 0.8748, 0.5183, 0.6491], ["Y", 0.1281, 0.4726, 0.5558], ["Be", 0.5872, 0.0001, 0.832], ["O", 0.6044, 0.7208, 0.174], ["Be", 0.0815, 0.0325, 0.1079], ["Y", 0.5005, 0.8364, 0.0688], ["O", 0.2097, 0.2861, 0.2643], ["O", 0.1528, 0.7196, 0.9199], ["Y", 0.7681, 0.4669, 0.8803], ["O", 0.6234, 0.9901, 0.0645], ["Be", 0.4869, 0.2686, 0.1165], ["O", 0.1786, 0.3895, 0.7376], ["O", 0.9459, 0.472, 0.7662], ["O", 0.0975, 0.6638, 0.1627], ["O", 0.7942, 0.5951, 0.2831], ["Be", 0.7145, 0.4789, 0.2983], ["O", 0.7415, 0.4728, 0.6743], ["O", 0.3868, 0.2744, 0.796], ["O", 0.4915, 0.7765, 0.4088], ["O", 0.3214, 0.4998, 0.2199], ["Be", 0.3956, 0.8369, 0.3171], ["Be", 0.2265, 0.5235, 0.3228], ["Be", 0.3608, 0.4808, 0.5015], ["Be", 0.7112, 0.3411, 0.6379], ["O", 0.5945, 0.4565, 0.2265], ["Y", 0.7208, 0.1467, 0.9637], ["O", 0.4978, 0.2049, 0.2409], ["O", 0.596, 0.2958, 0.0401], ["O", 0.5609, 0.1321, 0.8481], ["O", 0.9548, 0.3606, 0.2146], ["Be", 0.8462, 0.9069, 0.3759], ["O", 0.1206, 0.0361, 0.6279], ["Be", 0.4213, 0.7681, 0.8156], ["Be", 0.8653, 0.7474, 0.9956], ["Y", 0.1525, 0.8001, 0.2818], ["O", 0.1312, 0.6519, 0.6441], ["O", 0.0646, 0.2749, 0.5556], ["O", 0.9842, 0.8253, 0.3826], ["O", 0.3508, 0.5212, 0.6413], ["O", 0.9323, 0.497, 0.5204], ["O", 0.7818, 0.4234, 0.0855], ["Be", 0.2512, 0.2628, 0.3953], ["Be", 0.0751, 0.0408, 0.7592], ["O", 0.4441, 0.9612, 0.2596], ["O", 0.1452, 0.1699, 0.8164], ["O", 0.4938, 0.4938, 0.4537], ["O", 0.8923, 0.8348, 0.8882], ["O", 0.3818, 0.0442, 0.6616], ["O", 0.1381, 0.9847, 0.2279], ["Y", 0.5598, 0.5489, 0.6317], ["O", 0.4731, 0.7192, 0.6902], ["O", 0.2772, 0.5895, 0.4336], ["O", 0.3482, 0.7544, 0.1992], ["Be", 0.7741, 0.8643, 0.8204], ["Be", 0.5729, 0.8229, 0.7033], ["O", 0.7314, 0.3749, 0.3868], ["O", 0.8849, 0.6139, 0.965], ["Be", 0.1983, 0.0673, 0.9148], ["O", 0.9583, 0.9902, 0.0542], ["O", 0.8081, 0.2477, 0.6038], ["O", 0.5017, 0.8945, 0.8227], ["O", 0.7211, 0.9895, 0.8064], ["Y", 0.6297, 0.05, 0.2488], ["Be", 0.2758, 0.3751, 0.1653], ["Be", 0.969, 0.9645, 0.9071], ["O", 0.2808, 0.8607, 0.4243], ["Y", 0.2485, 0.1976, 0.6397], ["Be", 0.1901, 0.8353, 0.8601], ["Be", 0.6243, 0.7949, 0.4681], ["Be", 0.0948, 0.3739, 0.2291], ["O", 0.1001, 0.4726, 0.3375], ["O", 0.6928, 0.7659, 0.7658], ["O", 0.8149, 0.2863, 0.8686], ["Y", 0.2285, 0.3122, 0.9301], ["Be", 0.7514, 0.7117, 0.6585], ["O", 0.7948, 0.1877, 0.1621], ["O", 0.1519, 0.4212, 0.0875], ["Be", 0.4273, 0.1508, 0.8454], ["O", 0.9706, 0.1541, 0.3374], ["O", 0.5999, 0.1112, 0.4484], ["Y", 0.9654, 0.2594, 0.7422], ["Y", 0.3, 0.1124, 0.2071], ["O", 0.863, 0.9824, 0.4954], ["Be", 0.3689, 0.9642, 0.7795], ["Y", 0.8727, 0.6756, 0.4523], ["O", 0.3385, 0.0521, 0.8921], ["O", 0.3555, 0.2889, 0.083], ["Y", 0.2497, 0.614, 0.051], ["Y", 0.4377, 0.993, 0.488], ["O", 0.9411, 0.0646, 0.8012], ["O", 0.1157, 0.9509, 0.8721], ["Be", 0.8825, 0.1141, 0.2442], ["Y", 0.0599, 0.0221, 0.4489], ["Y", 0.0118, 0.6573, 0.8013], ["O", 0.8378, 0.7825, 0.1271], ["O", 0.3021, 0.3514, 0.4865], ["O", 0.436, 0.6861, 0.9375], ["O", 0.5455, 0.4721, 0.8279], ["O", 0.2789, 0.1289, 0.4229]]}, "structure_after_r2scan": {"lattice_angstrom": [[11.397, -0.036, 0.151], [-0.036, 11.307, 0.088], [0.151, 0.088, 10.637]], "sites_fractional": [["O", 0.681, 0.6811, 0.5505], ["Y", 0.958, 0.5424, 0.1608], ["O", 0.7222, 0.8115, 0.3636], ["Y", 0.93, 0.3304, 0.3979], ["Y", 0.4788, 0.6002, 0.2742], ["Be", 0.8806, 0.9142, 0.1575], ["Be", 0.4972, 0.3428, 0.7551], ["O", 0.8729, 0.6733, 0.6627], ["O", 0.2994, 0.8334, 0.7838], ["O", 0.5732, 0.3303, 0.6254], ["Be", 0.4381, 0.5488, 0.8795], ["Be", 0.6544, 0.3871, 0.1127], ["Y", 0.6946, 0.0664, 0.6213], ["Y", 0.3042, 0.7199, 0.5875], ["O", 0.1734, 0.1215, 0.0518], ["O", 0.5859, 0.8957, 0.5828], ["Be", 0.2748, 0.4783, 0.7457], ["O", 0.3097, 0.501, 0.8818], ["Be", 0.7346, 0.7289, 0.228], ["Y", 0.5633, 0.3106, 0.3963], ["O", 0.8146, 0.9895, 0.2584], ["Be", 0.8608, 0.3065, 0.0948], ["Be", 0.8699, 0.5214, 0.6478], ["Y", 0.1159, 0.4779, 0.5513], ["Be", 0.5895, 0.9947, 0.8736], ["O", 0.6135, 0.7148, 0.1608], ["Be", 0.0892, 0.0382, 0.1285], ["Y", 0.5031, 0.8309, 0.0648], ["O", 0.218, 0.2821, 0.251], ["O", 0.1414, 0.727, 0.9359], ["Y", 0.7808, 0.4719, 0.8947], ["O", 0.6119, 0.998, 0.0287], ["Be", 0.4974, 0.2755, 0.0863], ["O", 0.1744, 0.3875, 0.7347], ["O", 0.945, 0.4767, 0.765], ["O", 0.1234, 0.642, 0.2045], ["O", 0.7984, 0.5964, 0.2817], ["Be", 0.7299, 0.4704, 0.2679], ["O", 0.7391, 0.4736, 0.6841], ["O", 0.3847, 0.2679, 0.7773], ["O", 0.4934, 0.7502, 0.4094], ["O", 0.3198, 0.5023, 0.2123], ["Be", 0.4084, 0.828, 0.3221], ["Be", 0.1979, 0.544, 0.2976], ["Be", 0.3458, 0.4817, 0.49], ["Be", 0.7043, 0.3422, 0.6604], ["O", 0.5923, 0.4467, 0.2236], ["Y", 0.7435, 0.1537, 0.9225], ["O", 0.5062, 0.2074, 0.2157], ["O", 0.6123, 0.3072, 0.0107], ["O", 0.5653, 0.1227, 0.8158], ["O", 0.9676, 0.3436, 0.1788], ["Be", 0.7892, 0.9262, 0.3875], ["O", 0.1047, 0.0444, 0.6243], ["Be", 0.4189, 0.7636, 0.8228], ["Be", 0.871, 0.7484, 0.0059], ["Y", 0.1701, 0.8043, 0.2976], ["O", 0.1373, 0.6493, 0.654], ["O", 0.0413, 0.2832, 0.5591], ["O", 0.0063, 0.8188, 0.4036], ["O", 0.3476, 0.5251, 0.6327], ["O", 0.9262, 0.507, 0.5114], ["O", 0.7811, 0.4312, 0.115], ["Be", 0.2644, 0.2711, 0.3835], ["Be", 0.0706, 0.0499, 0.7677], ["O", 0.459, 0.9545, 0.2582], ["O", 0.1483, 0.1675, 0.8151], ["O", 0.4788, 0.4835, 0.442], ["O", 0.8956, 0.8382, 0.8948], ["O", 0.3823, 0.0528, 0.6744], ["O", 0.1507, 0.9914, 0.2488], ["Y", 0.5551, 0.5442, 0.6209], ["O", 0.4751, 0.7124, 0.6987], ["O", 0.2548, 0.5924, 0.4243], ["O", 0.3568, 0.7564, 0.1979], ["Be", 0.7767, 0.8621, 0.8281], ["Be", 0.5715, 0.8195, 0.7138], ["O", 0.7427, 0.3696, 0.3764], ["O", 0.891, 0.6155, 0.9772], ["Be", 0.2026, 0.0664, 0.918], ["O", 0.9728, 0.9846, 0.0791], ["O", 0.7816, 0.2372, 0.6983], ["O", 0.5001, 0.8885, 0.8372], ["O", 0.7229, 0.9824, 0.8121], ["Y", 0.6265, 0.0612, 0.2226], ["Be", 0.2862, 0.3798, 0.1568], ["Be", 0.9737, 0.9663, 0.9257], ["O", 0.3027, 0.8606, 0.4321], ["Y", 0.2392, 0.201, 0.6281], ["Be", 0.1866, 0.8379, 0.8674], ["Be", 0.6147, 0.7864, 0.4734], ["Be", 0.1034, 0.3595, 0.2042], ["O", 0.0875, 0.4524, 0.3255], ["O", 0.6905, 0.7657, 0.782], ["O", 0.8683, 0.3079, 0.9391], ["Y", 0.2373, 0.3077, 0.9228], ["Be", 0.7454, 0.7051, 0.6722], ["O", 0.7929, 0.1828, 0.1372], ["O", 0.1619, 0.4224, 0.0765], ["Be", 0.429, 0.1357, 0.8], ["O", 0.9537, 0.1508, 0.3327], ["O", 0.5989, 0.1133, 0.438], ["Y", 0.9753, 0.2711, 0.758], ["Y", 0.313, 0.1146, 0.1966], ["O", 0.8312, 0.9777, 0.5101], ["Be", 0.3712, 0.9581, 0.7935], ["Y", 0.8679, 0.6883, 0.452], ["O", 0.3414, 0.05, 0.9031], ["O", 0.3682, 0.3009, 0.068], ["Y", 0.2547, 0.6143, 0.0458], ["Y", 0.4361, 0.0021, 0.4851], ["O", 0.9408, 0.0775, 0.8343], ["O", 0.1161, 0.9536, 0.8752], ["Be", 0.8711, 0.1162, 0.2312], ["Y", 0.0187, 0.0114, 0.454], ["Y", 0.0102, 0.6635, 0.8026], ["O", 0.8433, 0.7864, 0.1398], ["O", 0.277, 0.3594, 0.4865], ["O", 0.4309, 0.6771, 0.9446], ["O", 0.5298, 0.4679, 0.8184], ["O", 0.3146, 0.1474, 0.4174]]}, "run_times": ["r²SCAN and HSE06 on the channel's crystal in our DFT code (4 atoms): 11 s on 16 vCPUs (Intel Xeon).", "melt, quench and vibrations of the glass with PET-MAD, 6 runs (121 atoms): 1,148 to 1,803 s each on 4 vCPUs (AMD EPYC, Intel Xeon).", "r²SCAN relaxation of the glass in our DFT code, 6 runs (121 atoms): 194 to 363 s each on 16 vCPUs (Intel Xeon).", "levels of the glass in our DFT code, once with HSE06 and twice with dielectric-dependent PBE0, 6 runs (121 atoms): 228 to 395 s each on 16 vCPUs (Intel Xeon).", "melt and quench of the insulator on the channel with PET-MAD, 10 runs (309 atoms): 752 to 1,524 s each on 16 vCPUs (AMD EPYC, Intel Xeon).", "r²SCAN relaxation of the stack in our DFT code, 10 runs (399 atoms): 554 to 1,122 s each on 16 vCPUs (Intel Xeon)."]}